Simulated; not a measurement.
{"formula": "NaLi2BO3", "space_group": "P2_1/c", "property": "spin–orbit splittings at the band edges", "method": {"name": "r²SCAN with spin–orbit coupling", "program": "dft", "known_error": "In our tests on 11 semiconductors with no atom heavier than tellurium, r²SCAN's split-off energies were typically 5% under the measured ones (in Carrier and Wei, arXiv:cond-mat/0403409), while its gaps are usually too narrow, and its spin splittings have had only one test against measurement (Sakano et al., arXiv:1205.3005)."}, "notes": ["The bands, and so the gap, were made self-consistent with spin–orbit coupling, with no atom moved.", "The crystal has an inversion, which with time reversal keeps every level twofold, so no band's spins are split.", "Coordinates of k are in the reciprocal axes of the conventional cell.", "The remaining notes are on the crystal's structure and ground state.", "The gap in r²SCAN is typically 20 to 30% too narrow, by our tests."], "values": {"r²SCAN_gap_without_the_coupling_eV": 4.76, "r²SCAN_gap_with_the_coupling_eV": 4.76, "valence_top_at": "near k = (0.25, 0, −0.42)", "conduction_bottom_at": "Γ", "valence_spin_splitting_meV": 0, "valence_spin_splitting_coefficient_α_eV_Å": 0, "conduction_spin_splitting_meV": 0, "conduction_spin_splitting_coefficient_α_eV_Å": 0}, "structure": {"cell": {"a": 4.898, "b": 12.005, "c": 9.538, "beta": 105.84}, "sites": [["Na", "4e", 0.028, 0.1961, 0.3222], ["Na", "4e", 0.3495, 0.6213, 0.6132], ["Li", "4e", 0.185, 0.148, 0.058], ["Li", "4e", 0.223, 0.1534, 0.6432], ["Li", "4e", 0.2414, 0.5038, 0.9803], ["Li", "4e", 0.4773, 0.6023, 0.2027], ["B", "4e", 0.0452, 0.0228, 0.7804], ["B", "4e", 0.3612, 0.7111, 0.9232], ["O", "4e", 0.1072, 0.7412, 0.9474], ["O", "4e", 0.1378, 0.5077, 0.1595], ["O", "4e", 0.1753, 0.0352, 0.1916], ["O", "4e", 0.1653, 0.1154, 0.8585], ["O", "4e", 0.4661, 0.7353, 0.3195], ["O", "4e", 0.4758, 0.1261, 0.4962]], "relaxed_in": "r²SCAN", "starting_structure": "a measured one from the Crystallography Open Database"}, "ground_state": {"method": "r²SCAN", "program": "dft", "energy_above_hull_meV_per_atom": 0, "magnetic_order": "none"}, "notes_on_the_results": {"notes": ["Without the coupling, neither edge is a threefold level that lies clear of the other bands, so no split-off energy is given."]}, "run_times": {"this_property": ["r²SCAN+SOC single point with band energies (56 atoms, 16 k-points, with a search for the band edges over many further k-points): 35 s on 16 vCPUs (AMD EPYC)."]}}